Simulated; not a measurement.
{"formula": "CdCr2Se4", "space_group": "Fd-3m", "property": "the electronic permittivity and Born charges in a chosen functional, on the same structure", "method": {"name": "the electrons' response, starting from the crystal as relaxed in r²SCAN", "program": "our DFT code", "settings": {"functional": "hse06"}, "run_in": "HSE06", "as_run": ["Our DFT code calculated the response to a field by perturbation theory in HSE06, on the structure from r²SCAN, in its magnetic order."], "by_quantity": ["birefringence: HSE06, on the structure from r²SCAN, of the electrons alone, at long wavelengths; in size", "electronic permittivity: HSE06, on the structure from r²SCAN", "refractive index: HSE06, on the structure from r²SCAN, of the electrons alone, at long wavelengths"], "in_general": "Perturbation theory in the chosen functional, with no U, gives the electrons' response to a uniform field, with local fields and exchange and correlation. The structure and magnetic order stay the ground state's, so a difference between functionals is the electrons' alone. Against about 20 crystals' measurements, the mean permittivity in PBEsol was typically 10% high, in r²SCAN 4% high and in HSE06 2% off, more at narrow gaps. Our DFT code, or in a repeat VASP, gives the permittivity and the Born charges, and our own scripts impose the crystal's symmetry and the charges' sum rule, and take square roots for the indices."}, "structure": {"origin_choice": 2, "cell": {"a": 10.81}, "sites": [["Cd", "8a", 0.125, 0.125, 0.125], ["Cr", "16d", 0.5, 0.5, 0.5], ["Se", "32e", 0.2646, 0.2646, 0.2646]], "relaxed_in": "r²SCAN", "starting_structure": "a measured one from the Crystallography Open Database"}, "values": {"electronic_permittivity_in_HSE06": 8.77, "refractive_index_in_HSE06": 2.961, "birefringence_in_HSE06": 0}, "notes_on_the_results": {"notes": ["Our DFT code calculated the response to a field by perturbation theory in HSE06, on the structure from r²SCAN, in its magnetic order.", "Electronic permittivity ε∞, with the ions held: 8.77. Well below the gap and above the vibrations, the mean gives a refractive index of 2.961.", "Born charges in e, as means over directions: Cd +2.32, Cr +1.98 (principal values +1.19, +1.19 and +3.56), Se −1.57."]}, "run_times": {"this_calculation": ["Our DFT code, HSE06 single point (14 atoms, 3×3×3 k-mesh, spin-polarised): 3.4 min on 16 vCPUs (Intel Xeon).", "Our DFT code, HSE06 DFPT permittivity and Born charges with their ground state (14 atoms, 3×3×3 k-mesh, 6×6×6 k-mesh for the field's response in a reduced basis, 2×2×2 k-mesh for the exact exchange in that response, spin-polarised): 21 min on 32 vCPUs (Intel Xeon).", "Together these used 12 vCPU-hours."]}}